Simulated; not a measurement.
{"formula": "ZrSiS", "space_group": "P4/nmm", "property": "relaxed structure and ground state", "method": {"name": "r²SCAN+rVV10", "program": "dft", "in_general": "The crystal is relaxed with density functional theory in a plane-wave PAW code, using r²SCAN+rVV10, with spin. That is r²SCAN, a meta-GGA functional, with the nonlocal rVV10 term for dispersion forces. DFT starts from a learned potential's guess (PET-MAD or PET-OMat) where that lies near the starting structure, and from the starting structure too where the guess goes far. A few collinear magnetic orders are tried wherever a moment survives, and the relaxation keeps the starting symmetry unless such an order lowers it. All this is at 0 K, for perfectly ordered crystals, without zero-point energy, spin–orbit coupling or a Hubbard U."}, "structure": {"origin_choice": 2, "cell": {"a": 3.543, "c": 8.112}, "sites": [["Zr", "2c", 0.25, 0.25, 0.2691], ["Si", "2a", 0.75, 0.25, 0], ["S", "2c", 0.25, 0.25, 0.622]], "relaxed_in": "r²SCAN+rVV10", "starting_structure": "a measured one from the Crystallography Open Database", "before_relaxation": {"space_group": "P4/nmm", "origin_choice": 2, "cell": {"a": 3.55, "c": 8.07}, "sites": [["Zr", "2c", 0.25, 0.25, 0.271], ["Si", "2a", 0.75, 0.25, 0], ["S", "2c", 0.25, 0.25, 0.622]]}}, "values": {"volume_Å3_per_atom": 16.97, "density_g_per_cm3": 4.94, "formation_energy_eV_per_atom": -1.396, "cohesive_energy_eV_per_atom": 6.02, "band_gap_eV": 0.0, "magnetic_order": "none"}, "measured": ["Measured at an unlisted temperature: a = 3.550 Å and c = 8.070 Å (Onken et al., Zeitschrift für anorganische und allgemeine Chemie 333, 267, 1964; COD 1538429). The relaxed volume is 0.1% larger. In the measured cell, the relaxed fractional coordinates put every atom within 0.02 Å of its measured place."], "notes_on_the_results": {"notes": ["Relaxed ZrSiS: space group P4/nmm, 6 atoms in the primitive cell, 16.97 Å³ per atom, 4.94 g/cm³", "Neighbours: Zr has 5 S (4 at 2.66 and 1 at 2.86 Å), 4 Si at 2.81 Å and 4 Zr at 3.54 Å. Si has 4 Si at 2.51 Å and 4 Zr at 2.81 Å. S has 5 Zr (4 at 2.66 and 1 at 2.86 Å) [SZr₅ square pyramid].", "Formation energy: −1.396 eV per atom, from ω-Zr (space group P6/mmm, lower in r²SCAN+rVV10 than its usual form), Si (space group Fd-3m) and orthorhombic S₈ (space group Fddd).", "Magnetism: no moments. No lower state came from starting with parallel spins.", "Band gap (r²SCAN+rVV10): none, as the valence and conduction bands overlap, by at least 0.41 eV. The density of states at the Fermi level, averaged over about 0.1 eV, is 0.12 per eV per atom."]}, "run_times": {"this_calculation": ["r²SCAN+rVV10 single point, 5 runs (6 atoms): from 6 s (294 k-points, light settings) to 29 s (294 k-points, spin-polarised, light settings) on 4 vCPUs (Intel Xeon), summing to 86 s.", "r²SCAN+rVV10 relaxation (6 atoms, 384 k-points, 6 steps): 38 s on 4 vCPUs (Intel Xeon).", "r²SCAN+rVV10 single point with band energies, 3 runs (6 atoms, 432 k-points): from 9 s (bands at 20 k-points) to 20 s (bands at 205 k-points) on 4 vCPUs (Intel Xeon), summing to 40 s.", "r²SCAN+rVV10 single point with band energies (6 atoms, 432 k-points, bands at 620 k-points): 5 s on 16 vCPUs (AMD EPYC).", "Together these used 12 vCPU-minutes."]}}